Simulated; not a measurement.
{"material": "amorphous Co₄₀B₃₄Fe₂₆", "nominal_atomic_percent": {"B": 34.0, "Co": 40.0, "Fe": 26.0}, "how_its_cells_were_made": "The learned potential PET-OMat-S 1.0 cooled 4 melts of about 100 atoms (starting temperature 2500 to 2700 K) at 69 to 74 K/ps, with its pressure corrected to DFT's, to 45% of their starting temperature, and then to 300 K in a few ps. VASP, in r²SCAN at one k-point, with collinear spin from a ferromagnetic start, then relaxed each glass's atoms and volume at 0 K. So fast a quench leaves more disorder than a real glass has, and the composition may really crystallise or unmix.", "cell": "Number 4 of 4. One cell's values scatter about the glass's.", "atoms_in_the_cell": {"B": 34, "Co": 40, "Fe": 26}, "structure": {"method": "A learned potential's quench, relaxed in r²SCAN by VASP.", "cubic_cell_side_angstrom": 9.72, "positions_angstrom": {"B": [[1.58, 0.47, 2.23], [2.85, 9.17, 7.58], [2.5, 8.7, 2.45], [0.42, 6.46, 2.29], [5.36, 9.34, 2.36], [5.48, 6.2, 7.72], [3.86, 4.25, 1.92], [2.79, 8.7, 9.22], [9.71, 7.34, 6.11], [8.32, 4.29, 0.62], [7.7, 5.43, 4.59], [5.11, 3.7, 4.84], [5.43, 5.43, 1.91], [3.69, 6.6, 4.56], [8.9, 0.75, 8.87], [7.14, 1.51, 3.63], [6.04, 1.68, 9.7], [3.82, 0.33, 4.75], [9.16, 2.63, 5.46], [4.03, 2.65, 2.81], [1.79, 4.02, 4.25], [3.9, 2.33, 8.2], [0.94, 1.59, 5.35], [0.55, 1.87, 9.15], [7.6, 0.92, 0.5], [7.43, 7.01, 0.16], [3.33, 6.92, 9.57], [1.0, 8.02, 4.83], [5.99, 2.6, 6.1], [6.89, 9.09, 6.28], [2.24, 4.88, 7.43], [9.44, 4.6, 2.06], [2.55, 3.79, 0.77], [7.29, 7.1, 3.89]], "Co": [[7.31, 3.4, 4.57], [4.12, 4.77, 8.64], [4.31, 7.84, 8.06], [9.62, 1.0, 1.17], [9.54, 4.09, 3.99], [2.29, 1.27, 0.45], [3.55, 4.69, 3.93], [1.28, 3.51, 6.14], [3.87, 5.89, 6.45], [5.75, 2.91, 8.14], [2.02, 7.0, 3.46], [1.69, 4.86, 2.29], [8.67, 9.07, 7.25], [5.29, 1.73, 4.38], [3.98, 8.54, 1.04], [2.93, 2.34, 4.56], [4.13, 8.29, 3.57], [3.6, 0.77, 2.61], [5.06, 0.35, 6.47], [0.0, 1.7, 7.25], [5.67, 5.82, 4.19], [3.05, 8.26, 5.75], [5.47, 6.48, 0.09], [1.03, 9.51, 8.75], [1.83, 0.16, 4.27], [9.32, 6.62, 4.13], [9.27, 1.38, 3.75], [7.48, 1.18, 5.62], [6.01, 7.4, 2.26], [7.85, 3.17, 6.99], [8.15, 2.64, 9.3], [4.34, 0.55, 8.81], [9.26, 5.98, 0.52], [0.36, 8.69, 2.71], [7.6, 5.19, 2.57], [4.23, 2.64, 0.59], [0.55, 3.42, 0.71], [1.85, 5.45, 9.42], [6.38, 9.11, 4.26], [5.94, 1.45, 1.93]], "Fe": [[2.15, 3.08, 8.49], [8.7, 8.66, 0.11], [3.81, 3.51, 6.47], [8.29, 7.44, 2.06], [6.18, 4.83, 6.36], [6.72, 7.91, 8.08], [0.02, 4.26, 8.27], [9.27, 6.9, 8.12], [1.46, 2.47, 2.73], [1.01, 9.27, 6.44], [1.64, 5.81, 5.5], [8.17, 2.73, 2.13], [6.2, 9.05, 0.39], [8.71, 8.95, 4.76], [5.31, 7.64, 5.8], [2.67, 1.27, 6.69], [7.32, 5.23, 8.5], [1.48, 7.64, 0.82], [1.96, 7.08, 7.71], [7.74, 9.66, 2.37], [6.22, 4.01, 0.55], [5.72, 3.66, 2.84], [6.97, 0.76, 8.05], [8.98, 5.07, 6.19], [3.63, 6.34, 1.89], [7.56, 7.03, 6.0]]}}, "density": {"method": "The volume that VASP's r²SCAN gave after the learned potential's quench.", "known_error": "Against 31 measured amorphous metals it was 3% high on average, and its root-mean-square error in a change was 9%.", "g_per_cm3": 7.55}}